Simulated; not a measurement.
{"property": "adsorption energy", "adsorbate": "HCOOH", "adsorbate_name": "formic acid", "adsorbate_formula": "CH2O2", "surface": "Ru(0001), with a full layer of H in fcc hollows", "series": ["Adsorption of the carboxylic acids, RCOOH, on Ru(0001), with a full layer of H in fcc hollows, changing the group R", "Adsorption of HCOOH on Ru(0001), changing how the surface is ended"], "definition": "The energy of the slab with one adsorbate, less those of the relaxed clean slab and the free adsorbate, so that a negative one means binding. It has no zero-point, thermal or spin–orbit term.", "method": "Plane-wave PAW DFT, with a dipole correction and Gaussian smearing of 0.2 eV, extrapolated to none. r²SCAN+rVV10 relaxed the slabs at a cutoff of 570 eV with a shifted 2×2 mesh, and their energies are single points with a shifted 3×3 mesh. rev-vdW-DF2 and vdW-DF2 each relaxed the lowest structure and its references again, with no search of its own (so a looser form may be lower in it) and with the slab scaled to its own lattice, at 510 eV (570 for vdW-DF2). The free adsorbate is in a box, at Γ with 0.01 eV of smearing. The DFT code's cutoffs are the middle of a smooth edge, and its single points have its search for lower electronic states. The slab's runs have no spin.", "slab": "The slab was cut from the bulk crystal, with 4 atomic layers. The lowest 2 are held at the bulk's places. Its cell has 64 Ru and 16 H, and one adsorbate on one side, which is 0.99 per nm².", "search": "The learned potential PET-MAD with D3 and another learned potential proposed poses from 208 starts and 48 further moves. DFT took a few steps in 10 trials, and went on to relax 5. The search was for the whole molecule, and didn't look for its reactions, whose products may lie much lower. Starts were put in contact, so a barrier may lie between the gas and a structure here.", "known_errors": "This sort of face wasn't checked against measurements. On others r²SCAN+rVV10 mostly bound small adsorbates too strongly, with mean errors of 23% for atoms, radicals and CO on bare metals, 31% for other molecules there and 41% on bare conducting compounds. Against the RPA on its own structures, on Cu, Ru, Mo and TiN, r²SCAN+rVV10 bound molecules more strongly by 0.42 eV on average (44%, in 38 cases), and atoms and radicals by 0.45 eV (12%, in 17). rev-vdW-DF2 did so by 21% and 13%. In 70 random cases, two searches that were at least as thorough as this one differed by over 0.05 eV in five (by up to 1.2 eV, or about 50%), and in a sixth only one of them found a minimum with the molecule whole. So a lower structure is missed in a few per cent or more. In 25 cases, 1.3 to 2 times the area moved the energy by 0.02 eV on average (1%), and 0.19 at most. On ten metallic faces two more held layers moved CO's and O's energies by 0.06 eV on average (2%), and by 0.13 at most.", "adsorption_energy_eV": {"r²SCAN+rVV10": -0.3, "rev-vdW-DF2": -0.23, "vdW-DF2": -0.23}, "agreement": "The 3 functionals agree on the sign. They span 0.07 eV, or 23% of r²SCAN+rVV10's value.", "in_r²SCAN+rVV10": {"geometry": {"about": "A bond here is a distance within 0.4 Å of the sum of two covalent radii, or 0.3 Å with H.", "binding": "No atom of it is within bonding distance of the surface, and it has no ordinary hydrogen bond.", "pair_that_comes_nearest_to_a_bond_ang": {"adsorbate O to surface Ru": 3.27}, "height_of_its_lowest_O_over_the_outermost_Ru_ang": 3.26, "its_most_changed_bonds_free_and_adsorbed_ang": {"C–O": [[1.343, 1.333], [1.197, 1.203]], "O–H": [[0.97, 0.976]], "C–H": [[1.098, 1.099]]}, "largest_move_in_the_slab_but_for_H_ang": {"Ru": 0.01}, "shortest_distance_to_its_periodic_images_ang": 8.88}, "parts_of_the_energy_eV": {"straining_the_slab": 0.01, "straining_the_adsorbate": 0.0, "joining_the_two_in_those_shapes": -0.31}, "rVV10's_term_within_the_whole_eV": -0.18, "bader_charges_e": {"net_on_the_adsorbate's_atoms": -0.03}, "dipole_of_the_free_adsorbate_debye": 1.55, "work_function_clean_and_covered_eV": [5.08, 4.88], "d_band_centre_of_the_clean_site_from_the_fermi_level_eV": {"Ru": -1.82}, "vibrations": {"about": "Harmonic and unscaled. The slab is fixed. Modes against the surface are rough, and those under 100 cm⁻¹ aren't listed.", "free_per_cm": [3706, 3030, 1809, 1400, 1300, 1117, 1044, 693, 631], "adsorbed_per_cm": [3566, 3026, 1770, 1401, 1310, 1134, 1046, 694, 641], "change_of_zero_point_energy_on_adsorption_eV": 0.01}, "other_relaxed_structures": [{"binding": "It has become CH3O2 (with H from the slab, bonded to the surface's Ru). Within the slab 3 Ru–H bonds opened.", "energy_from_the_same_zero_eV": -0.32}], "structure": {"about": "In Å, from the slab's nearest atom, with z along the outward normal.", "cell_ang": [[10.788, 0.0, 0.0], [-5.394, 9.343, 0.0], [0.0, 0.0, 24.0]], "adsorbate": ["O 1.05 -0.54 2.68", "C 2.16 -1.20 3.01", "O 2.93 -1.71 2.23", "H 0.97 -0.54 1.71", "H 2.27 -1.22 4.10"], "nearest_atoms_of_the_slab": ["H 0.00 0.00 0.00", "H 2.70 0.04 0.00", "H 1.31 -2.36 0.00", "H 4.08 -2.35 -0.01", "Ru 1.35 0.78 -1.03", "Ru 0.00 -1.56 -1.03", "Ru 2.70 -1.56 -1.03", "H 1.35 2.33 0.01", "H -1.35 -2.33 0.01", "H 2.69 -4.66 0.01", "H 5.38 0.00 0.01", "Ru -1.36 0.78 -1.03"]}}, "as_the_other_functionals_relaxed_it": {"rev-vdW-DF2": {"lattice_longer_by_percent": 0.5, "distance_from_its_H_to_Ru_ang": 2.97}, "vdW-DF2": {"lattice_longer_by_percent": 3.6, "distance_from_its_O_to_Ru_ang": 3.51}}, "orbital_levels_from_the_vacuum_eV": {"about": "An empty level within 1.2 eV of the vacuum is left out.", "r²SCAN+rVV10": {"free_adsorbate": {"highest_filled": -7.23}}}, "runs_below": "They are those on the slab with its adsorbate, and any that ran out of memory. The references' had like inputs, and are left out with their warnings. The first steps were stopped after six on purpose, which the DFT code can call a failure.", "run_times": ["relaxations with a learned potential, and not DFT (85 atoms): 21 s on one shared H100.", "search for poses with the learned potential PET-MAD-S 1.6.0 and D3 (85 atoms): 1,270 s on 16 vCPUs (AMD EPYC).", "r²SCAN+rVV10 first steps from several poses in the DFT code, 3 runs (85 atoms): 495 to 733 s each on 8 vCPUs (AMD EPYC).", "r²SCAN+rVV10 relaxation, 4 runs (85 atoms): 99 to 365 s each on 8 vCPUs (AMD EPYC).", "r²SCAN+rVV10 forces at displaced structures, for vibrations, in the DFT code (85 atoms): 2,073 s on 8 vCPUs (AMD EPYC).", "r²SCAN+rVV10 single point, 3 runs (85 atoms): 454 to 592 s each on 8 vCPUs (AMD EPYC).", "rev-vdW-DF2 relaxation (85 atoms): 476 s on 8 vCPUs (AMD EPYC).", "rev-vdW-DF2 single point (85 atoms): 134 s on 8 vCPUs (AMD EPYC).", "vdW-DF2 relaxation (85 atoms): 440 s on 8 vCPUs (AMD EPYC).", "vdW-DF2 single point (85 atoms): 113 s on 8 vCPUs (AMD EPYC)."]}